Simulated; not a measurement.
{"formula": "BiCu6O8", "space_group": "Fm-3m", "property": "band gap", "method": {"name": "HSE06, without phonons or spin–orbit coupling", "program": "dft", "known_error": "In our tests on nine magnetic oxides of copper, HSE06's gap was always wider than the measured one, by 1.4 eV on average."}, "notes": ["Whether the gap is direct is judged in the zone of the magnetic cell, which is twice as large as the crystal's primitive cell and folds its bands.", "Spin–orbit coupling, which is left out, may narrow or close this gap.", "In our tests on 266 insulators with bismuth, it took 0.45 eV off the gap in the median, and up to 1.7.", "HSE06 with spin–orbit coupling isn't set up here for magnets.", "The remaining notes are on the crystal's structure and ground state.", "r²SCAN binds monovalent Cu in oxides too weakly against divalent Cu and the metal, by about 0.1 eV for each Cu atom in our test against measurement. So it makes Cu₂O unstable against CuO and Cu, though the real one is stable.", "r²SCAN can choose the wrong magnetic order, or give one to a crystal that really has none."], "caution": "The crystal's structure or ground state is in some doubt; see the notes after the results.", "values": {"band_gap_eV": 0.63, "gap_type": "indirect", "least_direct_gap_eV": 1.1, "band_gap_with_spin_orbit_eV": null, "sizes_of_the_largest_moments_within_atomic_spheres_μB": {"Cu": 0.71, "O": 0.16, "Bi": 0.14}}, "structure": {"cell": {"a": 9.303}, "sites": [["Bi", "4a", 0, 0, 0], ["Cu", "24d", 0, 0.25, 0.25], ["O", "32f", 0.1447, 0.1447, 0.1447]], "relaxed_in": "r²SCAN", "starting_structure": "a calculated one, made by putting other elements into a structure from the Materials Project or the Crystallography Open Database and relaxing it with the learned potential PET-OMat"}, "ground_state": {"method": "r²SCAN", "program": "dft", "energy_above_hull_meV_per_atom": 67, "band_gap_eV": 0.05, "band_gap_with_spin_orbit_eV": 0.0, "magnetic_order": "antiferromagnetic"}, "notes_on_the_results": {"notes": ["The remaining notes are on the crystal's structure and ground state.", "In its magnetic order, a distortion strains the crystal by up to 0.3% and shifts atoms by up to 0.02 Å, which is averaged out in the structure that is given."]}, "run_times": {"this_property": ["HSE06 single point with band energies, 2 runs (30 atoms, 32 k-points, spin-polarised): 1.9 min (bands at 3 k-points) and 2.1 min (bands at 2 k-points) on 32 vCPUs (AMD EPYC).", "PBEsol+U single point, 2 runs (30 atoms, 8 k-points, spin-polarised): 9 to 13 s each on 4 vCPUs (AMD EPYC).", "PBEsol+U search for the lowest filling of the orbitals (30 atoms, 8 k-points, spin-polarised, light settings): 37 s on 4 vCPUs (AMD EPYC).", "HSE06 single point with band energies (30 atoms, 32 k-points, bands at 2 k-points, spin-polarised): 5.7 min on 32 vCPUs (AMD EPYC).", "Together these used 5.3 vCPU-hours."]}}